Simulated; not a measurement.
{"series": "A molecule parts over two of the surface's atoms (the etchant: HX; the proton's relay: none; the surface: bare GaAs(110); the earlier steps: 1 × HX on one As; the atoms to which its halves are drawn: Ga and AsH)", "what_changes": "the halogen X", "about": "These values are gathered from the members' own records, and the series may have further members that aren't given here. A pair of members is compared in the methods that have both. The methods disagree on it if two put it in opposite orders, each by more than any stated margin, and it's otherwise too close to tell if one is within that margin. Signs are counted likewise. A percentage is null where the mean size is within the margin. Agreement between methods doesn't show that they're right.", "quantities": [{"quantity": "the barrier from the lowest earlier minimum on the surface to the saddle, in eV", "methods_and_checks": ["Plane-wave PAW DFT on slabs in VASP 6.6.1, with no zero-point terms. A learned potential proposed the structures, r²SCAN+rVV10 converged them, and any other method is a single point on those. This sort of step hasn't been checked against measurements. Where 17 saddles from the same search were set against experiments, mostly for small molecules on silicon and metals, r²SCAN+rVV10's energy from the gas was off by 0.38 eV on average (70% of their mean size), and too low in 16. These checks, and any counts of repeated searches, are from calculations in our DFT code, another code. The quickest 26 of 28 steps that were searched afresh in both codes had the same sort of outcome, though in one a search found only a part of the path. Their r²SCAN+rVV10 barriers and other energies differed by a mean 0.018 eV (under 2%), and by at most 0.05 eV but for two reaction energies (0.13 and 0.28 eV), whose searches probably found different products. The other 2 weren't compared. RPBE has no dispersion term, so can put a state that dispersion binds, as it does a large adsorbed molecule, far too high. The methods' agreement is therefore also counted without it."], "members": [{"member": "F", "note": "Its path leads to F (on 1 Ga) + *AsH–H, in a form 0.53 eV above the lowest product found in r²SCAN+rVV10. The barrier to that one wasn't calculated.", "r²SCAN+rVV10": 1.31, "HSE06-D3(BJ)": 1.38, "rev-vdW-DF2": 1.23, "RPBE": 1.14}, {"member": "Cl", "note": "Its own record lists a doubt.", "r²SCAN+rVV10": 0.86, "HSE06-D3(BJ)": 0.91, "rev-vdW-DF2": 0.79, "RPBE": 0.77}, {"member": "Br", "note": "No path was found."}], "agreement": {"margin": 0.03, "all methods but RPBE": {"on_each_member's_sign": {"agree": 2, "disagree": 0}, "on_each_pair's_order": {"agree": 1, "disagree": 0}}, "all methods": {"on_each_member's_sign": {"agree": 2, "disagree": 0}, "on_each_pair's_order": {"agree": 1, "disagree": 0}}, "HSE06-D3(BJ) against r²SCAN+rVV10": {"on_each_member's_sign": {"agree": 2, "disagree": 0}, "on_each_pair's_order": {"agree": 1, "disagree": 0}, "mean_difference": 0.06, "mean_absolute_difference_as_percent_of_the_mean_size": 5.5, "mean_absolute_difference_in_changes_between_members_as_percent_of_their_mean_size": 4.4}, "rev-vdW-DF2 against r²SCAN+rVV10": {"on_each_member's_sign": {"agree": 2, "disagree": 0}, "on_each_pair's_order": {"agree": 1, "disagree": 0}, "mean_difference": -0.075, "mean_absolute_difference_as_percent_of_the_mean_size": 6.9, "mean_absolute_difference_in_changes_between_members_as_percent_of_their_mean_size": 2.2}, "RPBE against r²SCAN+rVV10": {"on_each_member's_sign": {"agree": 2, "disagree": 0}, "on_each_pair's_order": {"agree": 1, "disagree": 0}, "mean_difference": -0.13, "mean_absolute_difference_as_percent_of_the_mean_size": 12.0, "mean_absolute_difference_in_changes_between_members_as_percent_of_their_mean_size": 17.8}}}, {"quantity": "the largest rise on the whole way from the reactants to the products, any desorption included, in eV", "methods_and_checks": ["Plane-wave PAW DFT on slabs in VASP 6.6.1, with no zero-point terms. A learned potential proposed the structures, r²SCAN+rVV10 converged them, and any other method is a single point on those. This sort of step hasn't been checked against measurements. Where 17 saddles from the same search were set against experiments, mostly for small molecules on silicon and metals, r²SCAN+rVV10's energy from the gas was off by 0.38 eV on average (70% of their mean size), and too low in 16. These checks, and any counts of repeated searches, are from calculations in our DFT code, another code. The quickest 26 of 28 steps that were searched afresh in both codes had the same sort of outcome, though in one a search found only a part of the path. Their r²SCAN+rVV10 barriers and other energies differed by a mean 0.018 eV (under 2%), and by at most 0.05 eV but for two reaction energies (0.13 and 0.28 eV), whose searches probably found different products. The other 2 weren't compared. RPBE has no dispersion term, so can put a state that dispersion binds, as it does a large adsorbed molecule, far too high. The methods' agreement is therefore also counted without it."], "members": [{"member": "F", "note": "Its path leads to F (on 1 Ga) + *AsH–H, in a form 0.53 eV above the lowest product found in r²SCAN+rVV10. The barrier to that one wasn't calculated.", "r²SCAN+rVV10": 1.31, "HSE06-D3(BJ)": 1.38, "rev-vdW-DF2": 1.23, "RPBE": 1.14}, {"member": "Cl", "note": "Its own record lists a doubt.", "r²SCAN+rVV10": 0.86, "HSE06-D3(BJ)": 0.91, "rev-vdW-DF2": 0.79, "RPBE": 0.77}, {"member": "Br", "note": "No path was found."}], "agreement": {"margin": 0.03, "all methods but RPBE": {"on_each_member's_sign": {"agree": 2, "disagree": 0}, "on_each_pair's_order": {"agree": 1, "disagree": 0}}, "all methods": {"on_each_member's_sign": {"agree": 2, "disagree": 0}, "on_each_pair's_order": {"agree": 1, "disagree": 0}}, "HSE06-D3(BJ) against r²SCAN+rVV10": {"on_each_member's_sign": {"agree": 2, "disagree": 0}, "on_each_pair's_order": {"agree": 1, "disagree": 0}, "mean_difference": 0.06, "mean_absolute_difference_as_percent_of_the_mean_size": 5.5, "mean_absolute_difference_in_changes_between_members_as_percent_of_their_mean_size": 4.4}, "rev-vdW-DF2 against r²SCAN+rVV10": {"on_each_member's_sign": {"agree": 2, "disagree": 0}, "on_each_pair's_order": {"agree": 1, "disagree": 0}, "mean_difference": -0.075, "mean_absolute_difference_as_percent_of_the_mean_size": 6.9, "mean_absolute_difference_in_changes_between_members_as_percent_of_their_mean_size": 2.2}, "RPBE against r²SCAN+rVV10": {"on_each_member's_sign": {"agree": 2, "disagree": 0}, "on_each_pair's_order": {"agree": 1, "disagree": 0}, "mean_difference": -0.13, "mean_absolute_difference_as_percent_of_the_mean_size": 12.0, "mean_absolute_difference_in_changes_between_members_as_percent_of_their_mean_size": 17.8}}}, {"quantity": "the saddle's energy from the gas, in eV", "methods_and_checks": ["Plane-wave PAW DFT on slabs in VASP 6.6.1, with no zero-point terms. A learned potential proposed the structures, r²SCAN+rVV10 converged them, and any other method is a single point on those. This sort of step hasn't been checked against measurements. Where 17 saddles from the same search were set against experiments, mostly for small molecules on silicon and metals, r²SCAN+rVV10's energy from the gas was off by 0.38 eV on average (70% of their mean size), and too low in 16. These checks, and any counts of repeated searches, are from calculations in our DFT code, another code. The quickest 26 of 28 steps that were searched afresh in both codes had the same sort of outcome, though in one a search found only a part of the path. Their r²SCAN+rVV10 barriers and other energies differed by a mean 0.018 eV (under 2%), and by at most 0.05 eV but for two reaction energies (0.13 and 0.28 eV), whose searches probably found different products. The other 2 weren't compared. RPBE has no dispersion term, so can put a state that dispersion binds, as it does a large adsorbed molecule, far too high. The methods' agreement is therefore also counted without it."], "members": [{"member": "F", "note": "Its path leads to F (on 1 Ga) + *AsH–H, in a form 0.53 eV above the lowest product found in r²SCAN+rVV10. The barrier to that one wasn't calculated.", "r²SCAN+rVV10": 0.34, "HSE06-D3(BJ)": 0.54, "rev-vdW-DF2": 0.39, "RPBE": 0.71}, {"member": "Cl", "note": "Its own record lists a doubt.", "r²SCAN+rVV10": 0.1, "HSE06-D3(BJ)": 0.16, "rev-vdW-DF2": 0.12, "RPBE": 0.61}, {"member": "Br", "note": "No path was found."}], "agreement": {"margin": 0.03, "all methods but RPBE": {"on_each_member's_sign": {"agree": 2, "disagree": 0}, "on_each_pair's_order": {"agree": 1, "disagree": 0}}, "all methods": {"on_each_member's_sign": {"agree": 2, "disagree": 0}, "on_each_pair's_order": {"agree": 1, "disagree": 0}}, "HSE06-D3(BJ) against r²SCAN+rVV10": {"on_each_member's_sign": {"agree": 2, "disagree": 0}, "on_each_pair's_order": {"agree": 1, "disagree": 0}, "mean_difference": 0.13, "mean_absolute_difference_as_percent_of_the_mean_size": 59.1, "mean_absolute_difference_in_changes_between_members_as_percent_of_their_mean_size": 58.3}, "rev-vdW-DF2 against r²SCAN+rVV10": {"on_each_member's_sign": {"agree": 2, "disagree": 0}, "on_each_pair's_order": {"agree": 1, "disagree": 0}, "mean_difference": 0.035, "mean_absolute_difference_as_percent_of_the_mean_size": 15.9, "mean_absolute_difference_in_changes_between_members_as_percent_of_their_mean_size": 12.5}, "RPBE against r²SCAN+rVV10": {"on_each_member's_sign": {"agree": 2, "disagree": 0}, "on_each_pair's_order": {"agree": 1, "disagree": 0}, "mean_difference": 0.44, "mean_absolute_difference_as_percent_of_the_mean_size": 200.0, "mean_absolute_difference_in_changes_between_members_as_percent_of_their_mean_size": 58.3}}}, {"quantity": "the adsorption energy, in eV", "methods_and_checks": ["Plane-wave PAW DFT on slabs in VASP 6.6.1, with no zero-point terms. A learned potential proposed the structures, r²SCAN+rVV10 converged them, and any other method is a single point on those. This sort of step hasn't been checked against measurements. Where 17 saddles from the same search were set against experiments, mostly for small molecules on silicon and metals, r²SCAN+rVV10's energy from the gas was off by 0.38 eV on average (70% of their mean size), and too low in 16. These checks, and any counts of repeated searches, are from calculations in our DFT code, another code. The quickest 26 of 28 steps that were searched afresh in both codes had the same sort of outcome, though in one a search found only a part of the path. Their r²SCAN+rVV10 barriers and other energies differed by a mean 0.018 eV (under 2%), and by at most 0.05 eV but for two reaction energies (0.13 and 0.28 eV), whose searches probably found different products. The other 2 weren't compared. RPBE has no dispersion term, so can put a state that dispersion binds, as it does a large adsorbed molecule, far too high. The methods' agreement is therefore also counted without it."], "members": [{"member": "F", "r²SCAN+rVV10": -0.97, "HSE06-D3(BJ)": -0.84, "rev-vdW-DF2": -0.84, "RPBE": -0.43}, {"member": "Cl", "note": "Its own record lists a doubt.", "r²SCAN+rVV10": -0.76, "HSE06-D3(BJ)": -0.75, "rev-vdW-DF2": -0.67, "RPBE": -0.16}], "agreement": {"margin": 0.03, "all methods but RPBE": {"on_each_member's_sign": {"agree": 2, "disagree": 0}, "on_each_pair's_order": {"agree": 1, "disagree": 0}}, "all methods": {"on_each_member's_sign": {"agree": 2, "disagree": 0}, "on_each_pair's_order": {"agree": 1, "disagree": 0}}, "HSE06-D3(BJ) against r²SCAN+rVV10": {"on_each_member's_sign": {"agree": 2, "disagree": 0}, "on_each_pair's_order": {"agree": 1, "disagree": 0}, "mean_difference": 0.07, "mean_absolute_difference_as_percent_of_the_mean_size": 8.1, "mean_absolute_difference_in_changes_between_members_as_percent_of_their_mean_size": 57.1}, "rev-vdW-DF2 against r²SCAN+rVV10": {"on_each_member's_sign": {"agree": 2, "disagree": 0}, "on_each_pair's_order": {"agree": 1, "disagree": 0}, "mean_difference": 0.11, "mean_absolute_difference_as_percent_of_the_mean_size": 12.7, "mean_absolute_difference_in_changes_between_members_as_percent_of_their_mean_size": 19.0}, "RPBE against r²SCAN+rVV10": {"on_each_member's_sign": {"agree": 2, "disagree": 0}, "on_each_pair's_order": {"agree": 1, "disagree": 0}, "mean_difference": 0.57, "mean_absolute_difference_as_percent_of_the_mean_size": 65.9, "mean_absolute_difference_in_changes_between_members_as_percent_of_their_mean_size": 28.6}}}, {"quantity": "the reaction energy, in eV", "methods_and_checks": ["Plane-wave PAW DFT on slabs in VASP 6.6.1, with no zero-point terms. A learned potential proposed the structures, r²SCAN+rVV10 converged them, and any other method is a single point on those. This sort of step hasn't been checked against measurements. Where 17 saddles from the same search were set against experiments, mostly for small molecules on silicon and metals, r²SCAN+rVV10's energy from the gas was off by 0.38 eV on average (70% of their mean size), and too low in 16. These checks, and any counts of repeated searches, are from calculations in our DFT code, another code. The quickest 26 of 28 steps that were searched afresh in both codes had the same sort of outcome, though in one a search found only a part of the path. Their r²SCAN+rVV10 barriers and other energies differed by a mean 0.018 eV (under 2%), and by at most 0.05 eV but for two reaction energies (0.13 and 0.28 eV), whose searches probably found different products. The other 2 weren't compared. RPBE has no dispersion term, so can put a state that dispersion binds, as it does a large adsorbed molecule, far too high. The methods' agreement is therefore also counted without it."], "members": [{"member": "F", "note": "Its path ends as F (on 1 Ga) + *AsH–H. It's to the lowest product found, which is at another bond or site than the path. The path's own is -0.07 eV in r²SCAN+rVV10. The lowest product also has Ga40–F61 formed, and Ga40–As55 parted, which its energy includes. ", "r²SCAN+rVV10": -0.6, "HSE06-D3(BJ)": -0.2, "rev-vdW-DF2": -0.37, "RPBE": 0.18}, {"member": "Cl", "note": "Its own record lists a doubt. Its path ends as Cl (on 1 Ga) + *AsH–H. It's to the lowest product found, which is at another bond or site than the path. The path's own is -0.45 eV in r²SCAN+rVV10. The lowest product also has Ga40–As55 and Ga49–As55 parted, which its energy includes. ", "r²SCAN+rVV10": -0.57, "HSE06-D3(BJ)": -0.46, "rev-vdW-DF2": -0.59, "RPBE": -0.22}, {"member": "Br", "note": "Its own record lists a doubt. It ends as Br (on 1 Ga) + *AsH–H. It's to the lowest product found. The first search's product gives -0.60 eV in r²SCAN+rVV10. The lowest product also has Ga40–As55 and Ga49–As55 parted, which its energy includes. The lowest product found is Br (on 3 Ga) + *AsH–H.", "r²SCAN+rVV10": -0.77, "HSE06-D3(BJ)": -0.76, "rev-vdW-DF2": -0.81, "RPBE": -0.35}], "agreement": {"margin": 0.03, "all methods but RPBE": {"on_each_member's_sign": {"agree": 3, "disagree": 0}, "on_each_pair's_order": {"agree": 2, "disagree": 0, "too_close_to_tell": 1}}, "all methods": {"on_each_member's_sign": {"agree": 2, "disagree": 1}, "on_each_pair's_order": {"agree": 2, "disagree": 0, "too_close_to_tell": 1}}, "HSE06-D3(BJ) against r²SCAN+rVV10": {"on_each_member's_sign": {"agree": 3, "disagree": 0}, "on_each_pair's_order": {"agree": 2, "disagree": 0, "too_close_to_tell": 1}, "mean_difference": 0.173, "mean_absolute_difference_as_percent_of_the_mean_size": 26.8, "mean_absolute_difference_in_changes_between_members_as_percent_of_their_mean_size": 195.0}, "rev-vdW-DF2 against r²SCAN+rVV10": {"on_each_member's_sign": {"agree": 3, "disagree": 0}, "on_each_pair's_order": {"agree": 2, "disagree": 0, "too_close_to_tell": 1}, "mean_difference": 0.0567, "mean_absolute_difference_as_percent_of_the_mean_size": 14.9, "mean_absolute_difference_in_changes_between_members_as_percent_of_their_mean_size": 135.0}, "RPBE against r²SCAN+rVV10": {"on_each_member's_sign": {"agree": 2, "disagree": 1}, "on_each_pair's_order": {"agree": 2, "disagree": 0, "too_close_to_tell": 1}, "mean_difference": 0.517, "mean_absolute_difference_as_percent_of_the_mean_size": 79.9, "mean_absolute_difference_in_changes_between_members_as_percent_of_their_mean_size": 215.0}}}]}